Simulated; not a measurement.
{"formula": "BaAl2TiO6", "space_group": "C2/c", "property": "band gap under pressure", "method": {"name": "r²SCAN, from cells of slightly less and more volume with the shape and atoms relaxed, at 0 K", "program": "dft", "known_error": "In our tests of r²SCAN on nine mostly stiff crystals without moments, the gap's dE/d ln V was on average 1.0 eV from the measured one and its dE/dP 7 meV per GPa, though a soft crystal's error per GPa can be many times that."}, "notes": ["The remaining notes are on the crystal's structure and ground state.", "In a wide-gap oxide of Ti, V, Nb, Ta, Mo or W, the gap in r²SCAN is typically 0 to 15% below the measured edge of absorption, by our tests."], "values": {"gap_slope_with_pressure_meV_per_GPa": 32.7, "gap_slope_with_log_volume_eV": -3.76, "least_direct_gap_slope_with_log_volume_eV": -3.99, "hydrostatic_bulk_modulus_GPa": 115}, "structure": {"cell": {"a": 8.602, "b": 11.494, "c": 6.236, "beta": 114.41}, "sites": [["Ba", "4e", 0, 0.1068, 0.25], ["Al", "8f", 0.122, 0.4285, 0.1552], ["Ti", "4e", 0, 0.7935, 0.25], ["O", "8f", 0.0772, 0.2829, 0.0277], ["O", "8f", 0.1206, 0.4598, 0.447], ["O", "8f", 0.1457, 0.0987, 0.7201]], "relaxed_in": "r²SCAN", "starting_structure": "a calculated one from the Alexandria database"}, "ground_state": {"method": "r²SCAN", "program": "dft", "energy_above_hull_meV_per_atom": 114, "band_gap_eV": 4.62, "magnetic_order": "none"}, "notes_on_the_results": {"notes": ["With 2% less and more volume (steps of 0.02 in ln V), and the shape and atoms relaxed, the pressure changes by +2.37 and −2.22 GPa, which is a bulk modulus of 115 GPa. Each 1% of volume changes a by 0.35%, b by 0.40% and c by 0.16%, and the angles too.", "The r²SCAN gap changes by +77 meV when squeezed and by −74 meV when stretched, so dE/d ln V is −3.76 eV and dE/dP is 32.7 meV per GPa.", "The least direct gap changes by +81 meV when squeezed and by −79 meV when stretched, so its dE/d ln V is −3.99 eV and its dE/dP is 34.8 meV per GPa."]}, "run_times": {"this_property": ["r²SCAN relaxation in a fixed cell, 7 runs (20 atoms, 150 k-points): from 14 s (3 steps) to 32 s (5 steps) on 16 vCPUs (AMD EPYC), summing to 2.6 min.", "r²SCAN single point with band energies, 3 runs (20 atoms, 36 k-points, bands at 46 k-points): 10 to 12 s each on 16 vCPUs (AMD EPYC), summing to 32 s.", "Together these used 51 vCPU-minutes."]}}